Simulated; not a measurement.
{"formula": "Sr3BiO6", "space_group": "R-3", "property": "surface energy and work function", "of": {"face": "(1 1 -2 0)", "terminations": ["O (out of SrO), with O at 0.76 Å, 2 Sr at 1.51 Å, O at 2.25 Å, O at 2.38 Å, Sr at 2.49 Å, O at 2.93 Å, SrO at 3.04 Å and 2 O at 3.38 Å beneath it as cut", "O, with Sr at 0.11 Å, O at 0.55 Å, Sr (out of SrO) at 0.68 Å and 2 O at 1.00 Å beneath it as cut"]}, "method": {"name": "r²SCAN on a slab", "program": "dft", "known_error": "In our r²SCAN tests on four faces of Fe and Ni, work functions were 0.25 to 1.0 eV too low, and Fe's mean surface energy matched measurement; other magnets' are untested."}, "notes": ["The slab was started in the crystal's magnetic order, and no other was tried at the face.", "The surface stress is rough: in our test on one face of a metal, it went from 0.8 to 1.9 N/m with the mesh and the thickness.", "The cut isn't flat, but goes round some atoms.", "The cut breaks 11.6 Sr–O (2.46 to 2.62 Å) and 2.9 Bi–O (2.11 to 2.12 Å) bonds per nm², for the two new faces together.", "The slab's two sides differ, so its energy and stress are their means, and any pair of numbers is in the order of the terminations.", "The slab is bare and stoichiometric. A learned potential (PET-OMat) chose its cut and starting positions, from which r²SCAN relaxed it, with its middle held. A reconstruction may have been missed, and no other thickness was tried.", "The values leave out spin–orbit coupling.", "The remaining notes are on the crystal's structure and ground state.", "r²SCAN can give a metal moments that are too large, or that the real one lacks, and can choose the wrong order."], "caution": "Some of these results are doubtful; see the notes after them.", "values": {"mean_surface_energy_J_per_m2": 0.66, "work_function_eV": [4.4, 4.94], "mean_tensile_surface_stress_averaged_over_directions_N_per_m": 0.1, "outer_atoms_move_out_from_slab_middle_A": [{"O": -1.18}, {"O": 0.01}]}, "structure": {"cell": {"a": 10.123, "c": 11.816}, "sites": [["Sr", "18f", 0.0376, 0.2681, 0.2083], ["Bi", "3a", 0, 0, 0], ["Bi", "3b", 0, 0, 0.5], ["O", "18f", 0.0258, 0.1767, 0.8915], ["O", "18f", 0.0284, 0.191, 0.4066]], "relaxed_in": "r²SCAN", "starting_structure": "a calculated one from the Alexandria database", "slab": {"atoms": 60, "thickness_A": 15.2, "surface_cell": {"a": 7.05, "b": 9.81, "gamma": 92.6}}}, "ground_state": {"method": "r²SCAN", "program": "dft", "energy_above_hull_meV_per_atom": 91, "magnetic_order": "ferromagnetic"}, "notes_on_the_results": {"notes": ["Relaxing moves O atoms by up to 1.5 Å, so the values are of a face that has rearranged, and may no longer end as it was cut.", "Another cut of this face gives 0.74 J/m², as the mean of its two sides.", "The remaining notes are on the crystal's structure and ground state.", "The crystal's carriers and moments are those of holes in its anions' p bands. A functional without exact exchange spreads such holes too far, and so can a hybrid on the same symmetric structure. A real crystal would probably trap them, on single anions or in bonds between two, and not be a magnetic metal."]}, "run_times": {"this_property": ["The learned potential PET-OMat, first guess at the structure, which DFT may not use (20 atoms): 9 s on 4 vCPUs (Intel Xeon).", "The learned potential PET-OMat, screening and relaxations of candidate slabs, 4 runs: from 75 s (at most 96 atoms, 1 face) to 4.5 min (at most 96 atoms, 12 faces) on 16 vCPUs, summing to 11 min.", "r²SCAN relaxation in a fixed cell, 2 runs (80 atoms, 18 k-points, spin-polarised, cell with vacuum): 7.2 min (10 steps) and 21 min (12 steps) on 16 vCPUs (AMD EPYC).", "r²SCAN single point (80 atoms, 32 k-points, spin-polarised, cell with vacuum): 9.1 min on 32 vCPUs (AMD EPYC).", "r²SCAN single point, 2 runs (spin-polarised): 6 s (20 atoms, 672 k-points) and 13 s (80 atoms, 32 k-points, cell with vacuum) on one H100 GPU.", "r²SCAN single point (40 atoms, 320 k-points, spin-polarised): 2.6 min on 16 vCPUs (AMD EPYC).", "r²SCAN relaxation in a fixed cell, 3 runs (spin-polarised, cell with vacuum): from 8.5 min (80 atoms, 18 k-points, 6 steps) to 18 min (60 atoms, 24 k-points, 14 steps) on 16 vCPUs (AMD EPYC), summing to 36 min.", "r²SCAN single point (80 atoms, 32 k-points, spin-polarised, cell with vacuum): 24 s on one H100 GPU.", "r²SCAN single point, 3 runs (spin-polarised): from 1.9 min (20 atoms, 624 k-points) to 9.3 min (60 atoms, 48 k-points, cell with vacuum) on 16 vCPUs (AMD EPYC), summing to 20 min.", "Together these used 31 vCPU-hours and 42 s of an H100.", "These runs were for 5 cuts of its faces together."]}}